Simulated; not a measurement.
{"formula": "TbMo6S8", "space_group": "R-3", "property": "surface energy and work function", "of": {"face": "(0 1 -1 2)", "termination": "S, with half a plane of S at 0.08 Å and Mo at 0.78 Å beneath it as cut"}, "method": {"name": "r²SCAN on a slab", "program": "our DFT code", "known_error": "In our r²SCAN tests, work functions were 0.2 eV too low on average and up to 0.7 (37 faces of 16 crystals), and five elements' mean surface energies within 21% of measurement; compounds' are untested."}, "notes": ["The surface stress is rough: in our test on one face of a metal, it went from 0.8 to 1.9 N/m with the mesh and the thickness.", "The cut isn't flat, but goes round some atoms.", "The slab is bare and stoichiometric. A learned potential (PET-OMat) chose its cut and starting positions, from which r²SCAN relaxed it. A reconstruction may have been missed, and no other thickness was tried.", "The remaining notes are on the crystal's structure and ground state.", "Tb is calculated as trivalent, with its 4f electrons held in the core, so their moment and levels are left out. Its PAW file is pslibrary's, regenerated with an added f projector that was set by agreement with VASP."], "structure": {"cell": {"a": 9.129, "c": 11.347}, "sites": [["Tb", "3a", 0, 0, 0], ["Mo", "18f", 0.0176, 0.1755, 0.4026], ["S", "6c", 0, 0, 0.239], ["S", "18f", 0.0018, 0.6224, 0.749]], "relaxed_in": "r²SCAN", "starting_structure": "a calculated one from the Materials Project", "slab": {"atoms": 45, "thickness_A": 13.8, "surface_cell": {"a": 6.49, "b": 9.13, "gamma": 90.0}}}, "values": {"surface_energy_J_per_m2": 0.74, "work_function_eV": 5.15, "tensile_surface_stress_averaged_over_directions_N_per_m": 1.0, "outer_atoms_move_out_from_slab_middle_A": {"S": 0.12}}, "ground_state": {"method": "r²SCAN", "program": "our DFT code", "energy_above_hull_meV_per_atom": 0, "magnetic_order_without_4f_moments": "none"}, "notes_on_the_results": {"notes": ["The cut breaks 6.8 Mo–S (2.59 Å), 6.8 Tb–S (2.71 to 3.00 Å) and 3.4 Mo–Mo (3.22 Å) bonds per nm², for the two new faces together.", "The remaining notes are on the crystal's structure and ground state.", "The ground state's Fermi level lies about 0.2 eV below a gap of about 1.0 eV, with 1 hole between them for every 15 atoms."]}, "run_times": {"this_property": ["The learned potential PET-OMat, first guess at the structure, which DFT may not use (15 atoms): 9 s on 4 vCPUs (AMD EPYC).", "The learned potential PET-OMat, screening and relaxations of candidate slabs, 3 runs (at most 112 atoms): from 1.9 min (1 face) to 6.6 min (15 faces) on 16 vCPUs (AMD EPYC), summing to 11 min.", "Our DFT code, r²SCAN relaxation in a fixed cell, 3 runs (cell with vacuum): from 69 s (45 atoms, 24 k-points, 6 steps) to 94 s (60 atoms, 18 k-points, 7 steps) on 16 vCPUs (AMD EPYC), summing to 3.9 min.", "Our DFT code, r²SCAN single point, 6 runs: from 39 s (15 atoms, 810 k-points) to 2.5 min (60 atoms, 45 k-points, cell with vacuum) on 16 vCPUs (AMD EPYC), summing to 7.5 min.", "Together these used 5.9 vCPU-hours.", "These runs were for 3 cuts of its faces together."]}}